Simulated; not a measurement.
{"property": "migration barrier of a dopant or an impurity", "host": "SiO2", "host_structure": "α-quartz", "guest": "Sn", "defect": "interstitial Sn", "charge": 0, "unpaired_electrons": 0, "choice_of_charge": "A rough first look in r²SCAN tried the charges +4, +2 and 0. This one was taken as the lowest of those over part of the gap. It needn't be the stable one at a given Fermi level.", "definition": "The highest point of the lowest path that was found on which the guest can travel without end in at least one direction, counted from the defect's lowest form (a form is a relaxed local minimum), at a fixed charge and spin. As for diffusion in equilibrium, the path needn't pass through that form, though a guest that starts there has to get out of it first. The guest may take a host atom's site while that atom stays beside it (within 3.3 Å for the lowest form, unless the path has a lower one, and about 4.7 Å on the way, or 0.3 Å more in the larger cell). It leaves out the energy to form the defect, and any trapping at others.", "method": "Plane-wave PAW DFT in our DFT code, on the host's r²SCAN lattice, with the supercell fixed and all atoms free. Forms were relaxed from many starts and joined by climbing-image elastic bands, in r²SCAN at 420 eV, in 72 sites with one mean-value k-point. The search then went on from its low forms and hops in 243 sites with the Γ point. In all it took 166 relaxations and 166 bands in r²SCAN. r²SCAN's barrier is from single points on the deciding structures, at 520 eV with one mean-value k-point. HSE06's adds to each of those the change from r²SCAN to HSE06 in the 72-site cell, where both relaxed the forms and the bands. HSE06 had no search of its own. The barrier has no spin polarisation. Single points at 420 eV, with the searches' k-points, then tested the lowest form and the highest saddle against r²SCAN's triplet and, if that lay under 2.5 eV above, against a start with opposite spins. Warnings about magnetism can come from those. There is no zero-point, thermal, spin–orbit or added dispersion term.", "known_errors": "Against measured barriers of interstitials, r²SCAN missed 13 in covalent semiconductors, mostly silicon, by 0.11 eV on average (at worst 0.75 too low); 5 of H, Li and He in TiO₂, SnO₂ and In₂O₃ by 0.42 eV on average (at worst 1.15 too low); and 10 loosely measured ones, most in nitrides, by 0.43 eV on average (at worst 1.15 too low). HSE06 did about as well. None was of a halogen or in HfO₂, ZrO₂ or Al₂O₃, and a measured barrier can include trapping or be along a harder direction. The search can miss a lower form or path. A second one, with other random starts and twice the effort, moved 3 of 97 barriers by over 0.1 eV. VASP, on the same structures, came within 0.02 eV of 18 r²SCAN barriers of closed-shell defects in hosts with a gap, on average, and 0.11 at worst.", "doubts": ["Some of these results are doubtful; see the notes after them."], "migration_barrier_eV": {"r2SCAN": 0.93, "HSE06": null}, "r2SCAN_barrier_is_for_travel": "along [0 0 1]", "why_null": {"HSE06": "In the smaller cell the highest point of its hop was an end that had to be held in place, so HSE06's change wasn't taken at a saddle."}, "directions": {"about": "These are r²SCAN's as relaxed, and those by extent count from form A. Directions and planes are in the conventional cell, and stand for their equivalents, which together may span more dimensions than one path does. All but the lowest had a lighter search, and so are upper bounds.", "r2SCAN_barriers_by_extent_of_travel_eV": {"along [0 0 1]": 0.93, "in all three dimensions": 1.62}}, "path": {"about": "Structures and energies here are r²SCAN's as relaxed, before the final single points, and energies count from form A. A letter stands for all of a form's copies by symmetry, and a hop may be taken either way. Up to five of the lowest forms are listed, with those on the path. Other atoms than those named may lie well off their sites.", "forms": {"A": {"r2SCAN_energy_eV": 0.0, "is": "Sn between the sites. Nearest to the guest are 1 O at 2.05 Å and 1 Si at 2.52 Å."}, "B": {"r2SCAN_energy_eV": 0.09, "is": "Sn between the sites. Nearest to the guest are 1 O at 2.07 Å."}, "C": {"r2SCAN_energy_eV": 0.15, "is": "Sn between the sites. Nearest to the guest are 1 O at 2.06 Å and 1 Si at 2.54 Å."}, "D": {"r2SCAN_energy_eV": 0.34, "is": "Sn between the sites, with a displaced O atom 2.0 Å from it. Nearest to the guest are 1 O at 2.00 Å and 2 O at 2.23 to 2.28 Å."}, "E": {"r2SCAN_energy_eV": 0.39, "is": "Sn between the sites, with a displaced Si atom 3.1 Å from it. Nearest to the guest are 1 O at 2.01 Å, 1 O at 2.25 Å and 1 O at 2.46 Å."}}, "hops": [{"hop": 1, "between": ["C", "A"], "largest_moves": "O by 1.0 Å, O by 1.0 Å, O by 0.9 Å, O by 0.9 Å, O by 0.9 Å and O by 0.9 Å", "r2SCAN_energies_along_it_eV": [0.15, 0.16, 0.16, 0.15, 0.14, 0.11, 0.08, 0.05, 0.02, 0.01, 0.0]}, {"hop": 2, "between": ["C", "A"], "largest_moves": "Sn by 1.8 Å, O by 1.1 Å, Si by 1.1 Å, O by 1.0 Å and O by 1.0 Å", "r2SCAN_energies_along_it_eV": [0.15, 0.33, 0.77, 0.93, 0.64, 0.58, 0.42, 0.31, 0.24, 0.05, 0.0], "is_the_highest": true}, {"hop": 3, "between": ["A", "A"], "largest_moves": "Sn by 2.5 Å, O by 1.4 Å, O by 1.4 Å, O by 1.1 Å and O by 1.1 Å", "r2SCAN_energies_along_it_eV": [0.0, 0.03, 0.12, 0.44, 0.76, 0.84, 0.75, 0.42, 0.1, 0.03, 0.0]}], "a_sequence_of_hops_that_repeats": [1, 2, 3], "at_the_highest_saddle": "Nearest to the guest are 2 O at 2.34 to 2.38 Å, 1 Si at 2.49 Å, 3 O at 2.60 to 2.85 Å and 1 Si at 2.89 Å."}, "r2SCAN_as_relaxed_by_sites_in_the_supercell_eV": {"72": 0.41, "243": 0.93, "72, for the larger cell's form and saddle": 0.36}, "structures": {"about": "The cells are the host's r²SCAN ones. The atoms are those within 4.5 Å of the guest, in Å from it, as r²SCAN relaxed them. The saddle needn't lie beside the lowest form.", "space_group": "P3_221 (154)", "conventional_cell_ang": [[4.921, 0.0, 0.0], [-2.46, 4.262, 0.0], [0.0, 0.0, 5.416]], "supercell_ang": [[-7.381, 12.785, 0.0], [-7.381, -12.785, 0.0], [0.0, 8.523, 16.249]], "lowest_form": ["Sn 0.00 0.00 0.00", "O -1.76 0.85 0.60", "Si -0.26 2.33 -0.92", "O 1.97 0.83 1.76", "O 2.41 -1.42 0.43", "O 1.02 -2.09 -1.80", "Si -2.48 -0.19 1.57", "O -1.38 -0.85 2.58", "O -1.53 -2.56 -1.15", "O -0.95 -0.76 -2.97", "Si -0.51 -2.20 -2.36", "Si 3.12 -0.15 1.12", "Si 2.07 -2.57 -0.66", "O -0.50 3.34 0.34", "O -1.53 2.50 -1.91", "O 1.04 2.88 -1.72", "O -3.17 -1.38 0.71", "O -0.47 -3.24 1.87", "Si -0.63 -2.18 3.09", "Si -3.03 -2.39 -0.55", "O 3.88 0.64 -0.06", "Si 1.87 1.97 2.94", "O 2.04 1.01 -3.41", "O 1.46 -3.83 0.11", "O 0.83 -1.83 3.67", "O 1.30 3.33 2.32", "Si 2.21 2.48 -2.73", "O -3.51 0.71 2.43", "Si -2.99 2.13 -2.42", "Si 0.52 4.21 1.21", "O -3.94 1.64 -1.22", "O 0.89 1.46 4.11"], "highest_saddle": ["Sn 0.00 0.00 0.00", "O -1.81 0.42 1.42", "O -1.66 -0.88 -1.47", "Si -1.07 2.17 0.59", "O 1.22 1.20 -1.96", "O -0.75 -2.61 0.41", "O 1.23 -1.49 2.10", "Si 0.82 -2.61 0.95", "Si -1.75 -2.43 -0.85", "O 0.04 3.10 -0.29", "O 2.81 0.54 1.42", "Si 1.31 2.68 -1.17", "O 1.88 -2.77 -0.24", "Si 2.11 0.00 -2.67", "Si 2.13 -0.26 2.67", "O 3.01 -0.72 -1.55", "O -2.47 2.59 -0.13", "O 1.12 -1.09 -3.34", "O -1.05 2.89 2.05", "O 1.17 0.79 3.43", "Si -2.63 -0.15 -2.62", "O 2.66 2.58 -0.30", "Si -2.72 -0.15 2.61", "Si 3.25 -2.17 -0.85", "Si 3.53 1.89 0.89", "O -1.67 0.48 -3.75", "O -3.53 0.95 -1.92", "O -3.24 -2.57 -0.33", "O -1.41 -3.41 -2.06", "O -1.82 -0.83 3.79", "O -3.73 -1.27 2.00", "Si -3.81 2.13 -0.84", "O 0.82 -4.00 1.78"]}, "notes_on_the_results": {"doubts": ["r²SCAN's barrier changed by +0.57 eV from the smaller supercell to the larger, so it may not be converged in the cell's size.", "The lowest form's or the saddle's largest moves, in the smaller cell and then in HSE06, add up to over 0.8 Å, so HSE06's value is less sure."]}, "warnings_in_any_run_including_those_set_aside": {"cutoff_below_recommended": "The cutoff of 420 eV is below the recommended 500 eV.", "barrier_in_doubt": "The path is highest at an end point, so it has no barrier, to the accuracy of force_tolerance.", "neb_end_point": "The last end point is at least 0.042 eV higher than another geometry on the same side of the energy maximum, so the barrier from this end point is underestimated.", "lost_moment": "An atom or the cell lost its initial magnetic moment."}, "run_times": ["a first look at one charge, with several r²SCAN relaxations side by side, in our DFT code (73 atoms): 194 s on 16 vCPUs (AMD EPYC).", "a stretch of the search, which is many r²SCAN relaxations and elastic bands, in our DFT code, 5 runs (73 to 244 atoms): 4,333 to 7,296 s each on 16 vCPUs (AMD EPYC).", "r²SCAN single point, in our DFT code, 2 runs (73 atoms): 13 to 15 s each on 16 vCPUs (AMD EPYC).", "r²SCAN single point, at the higher cutoff and on the finer mesh, in our DFT code, 7 runs (244 atoms): 38 to 65 s each on 16 vCPUs (AMD EPYC).", "relaxations in r²SCAN and then in HSE06, in our DFT code, 3 runs (73 atoms): 67 to 79 s each on 16 vCPUs (AMD EPYC).", "elastic bands in r²SCAN and then in HSE06, with their ends' relaxations, in our DFT code, 4 runs (73 atoms): 542 to 892 s each on 16 vCPUs (AMD EPYC).", "HSE06 single point, in our DFT code (73 atoms): 31 s on 16 vCPUs (AMD EPYC).", "r²SCAN single points that test a closed shell against spin-polarised states, in our DFT code (244 atoms): 185 s on 16 vCPUs (AMD EPYC).", "r²SCAN and HSE06 single points that test a closed shell against spin-polarised states, in our DFT code, 2 runs (73 atoms): 201 to 208 s each on 16 vCPUs (AMD EPYC)."]}